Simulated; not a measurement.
{"series": "Ions by the loss of F from TiF4L (L neutral), in the gas", "what_changes": "the ligand L", "about": "These values are gathered from the members' own records, and the series may have further members that aren't given here. A pair of members is compared in the methods that have both. The methods disagree on it if two put it in opposite orders, each by more than any stated margin, and it's otherwise too close to tell if one is within that margin. Signs are counted likewise. A percentage is null where the mean size is within the margin. Agreement between methods doesn't show that they're right.", "quantities": [{"quantity": "the threshold at 0 K of dissociative attachment, with the electron on what is lost, in eV"}, {"quantity": "the threshold at 0 K of dissociative ionisation, in eV", "methods_and_checks": ["A threshold is the least energy that an electron has to bring for the parts at rest, with no barrier or resonance calculated, and a negative one means that the step gives out energy. Single points in PySCF, in a triple-zeta basis with diffuse functions (quadruple zeta for CCSD(T)), on ωB97X-D3(BJ) structures, with a shared spin–orbit shift and, unless the value is vertical, zero-point energy. A member may never have been made. Each ion has the lowest form that any start reached. Other isomers weren't searched for, and may lie lower. The check that follows covers only the members that are marked as within it. On 16 measured thresholds of dissociative ionisation (of halomethanes, three hydrides and three carbonyls), ωB97M-V is off by a mean of 0.25 eV (2.1%), which passes the limit of 3% that was set beforehand, as do its trends."], "members": [{"member": "e⁻ + TiF4(C2H4) → TiF3(C2H4)⁺ + F + 2 e⁻ (L = C2H4, ethylene)", "ωB97M-V": 13.08, "PBE0-D3(BJ)": 12.94, "r²SCAN-D4": 13.1, "B2GP-PLYP-D3(BJ)": 13.04, "CCSD(T)": 13.15}, {"member": "e⁻ + TiF4(CO) → TiF3(CO)⁺ + F + 2 e⁻ (L = CO, carbonyl)", "ωB97M-V": 13.71, "PBE0-D3(BJ)": 13.57, "r²SCAN-D4": 13.69, "B2GP-PLYP-D3(BJ)": 13.63, "CCSD(T)": 13.72}, {"member": "e⁻ + TiF4(PH3) → TiF3(PH3)⁺ + F + 2 e⁻ (L = PH3, phosphine)", "ωB97M-V": 12.8, "PBE0-D3(BJ)": 12.65, "r²SCAN-D4": 12.82, "B2GP-PLYP-D3(BJ)": 12.73, "CCSD(T)": 12.87}, {"member": "e⁻ + TiF4(PMe3) → TiF3(PMe3)⁺ + F + 2 e⁻ (L = PMe3, trimethylphosphine)", "ωB97M-V": 11.86, "PBE0-D3(BJ)": 11.68, "r²SCAN-D4": 11.86, "B2GP-PLYP-D3(BJ)": 11.81}, {"member": "e⁻ + TiF4(AsH3) → TiF3(AsH3)⁺ + F + 2 e⁻ (L = AsH3, arsine)", "ωB97M-V": 12.87, "PBE0-D3(BJ)": 12.72, "r²SCAN-D4": 12.9, "B2GP-PLYP-D3(BJ)": 12.79, "CCSD(T)": 12.92}, {"member": "e⁻ + TiF4(NH3) → TiF3(NH3)⁺ + F + 2 e⁻ (L = NH3, ammine)", "ωB97M-V": 12.61, "PBE0-D3(BJ)": 12.48, "r²SCAN-D4": 12.65, "B2GP-PLYP-D3(BJ)": 12.6, "CCSD(T)": 12.7}, {"member": "e⁻ + TiF4(NHMe2) → TiF3(NHMe2)⁺ + F + 2 e⁻ (L = NHMe2, dimethylamine)", "ωB97M-V": 12.23, "PBE0-D3(BJ)": 12.07, "r²SCAN-D4": 12.24, "B2GP-PLYP-D3(BJ)": 12.18}, {"member": "e⁻ + TiF4(NMe3) → TiF3(NMe3)⁺ + F + 2 e⁻ (L = NMe3, trimethylamine)", "ωB97M-V": 12.07, "PBE0-D3(BJ)": 11.89, "r²SCAN-D4": 12.07, "B2GP-PLYP-D3(BJ)": 12.0}, {"member": "e⁻ + TiF4(py) → TiF3(py)⁺ + F + 2 e⁻ (L = py, pyridine)", "ωB97M-V": 11.94, "PBE0-D3(BJ)": 11.78, "r²SCAN-D4": 11.95, "B2GP-PLYP-D3(BJ)": 11.89}, {"member": "e⁻ + TiF4(NCMe) → TiF3(NCMe)⁺ + F + 2 e⁻ (L = NCMe, acetonitrile)", "ωB97M-V": 12.21, "PBE0-D3(BJ)": 12.06, "r²SCAN-D4": 12.21, "B2GP-PLYP-D3(BJ)": 12.19, "CCSD(T)": 12.31}, {"member": "e⁻ + TiF4(OH2) → TiF3(OH2)⁺ + F + 2 e⁻ (L = OH2, aqua)", "ωB97M-V": 12.93, "PBE0-D3(BJ)": 12.82, "r²SCAN-D4": 12.98, "B2GP-PLYP-D3(BJ)": 12.92, "CCSD(T)": 13.01}, {"member": "e⁻ + TiF4(OMe2) → TiF3(OMe2)⁺ + F + 2 e⁻ (L = OMe2, dimethyl ether)", "ωB97M-V": 12.39, "PBE0-D3(BJ)": 12.24, "r²SCAN-D4": 12.42, "B2GP-PLYP-D3(BJ)": 12.32}, {"member": "e⁻ + TiF4(thf) → TiF3(thf)⁺ + F + 2 e⁻ (L = thf, tetrahydrofuran)", "ωB97M-V": 12.07, "PBE0-D3(BJ)": 11.92, "r²SCAN-D4": 12.07, "B2GP-PLYP-D3(BJ)": 12.0}, {"member": "e⁻ + TiF4(SMe2) → TiF3(SMe2)⁺ + F + 2 e⁻ (L = SMe2, dimethyl sulfide)", "ωB97M-V": 12.39, "PBE0-D3(BJ)": 12.21, "r²SCAN-D4": 12.37, "B2GP-PLYP-D3(BJ)": 12.33}], "agreement": {"margin": 0.05, "all methods": {"on_each_member's_sign": {"agree": 14, "disagree": 0}, "on_each_pair's_order": {"agree": 87, "disagree": 0, "too_close_to_tell": 4}}, "PBE0-D3(BJ) against ωB97M-V": {"on_each_member's_sign": {"agree": 14, "disagree": 0}, "on_each_pair's_order": {"agree": 88, "disagree": 0, "too_close_to_tell": 3}, "mean_difference": -0.152, "mean_absolute_difference_as_percent_of_the_mean_size": 1.2, "mean_absolute_difference_in_changes_between_members_as_percent_of_their_mean_size": 3.7}, "r²SCAN-D4 against ωB97M-V": {"on_each_member's_sign": {"agree": 14, "disagree": 0}, "on_each_pair's_order": {"agree": 88, "disagree": 0, "too_close_to_tell": 3}, "mean_difference": 0.0121, "mean_absolute_difference_as_percent_of_the_mean_size": 0.1, "mean_absolute_difference_in_changes_between_members_as_percent_of_their_mean_size": 4.1}, "B2GP-PLYP-D3(BJ) against ωB97M-V": {"on_each_member's_sign": {"agree": 14, "disagree": 0}, "on_each_pair's_order": {"agree": 88, "disagree": 0, "too_close_to_tell": 3}, "mean_difference": -0.0521, "mean_absolute_difference_as_percent_of_the_mean_size": 0.4, "mean_absolute_difference_in_changes_between_members_as_percent_of_their_mean_size": 4.6}, "CCSD(T) against ωB97M-V": {"on_each_member's_sign": {"agree": 7, "disagree": 0}, "on_each_pair's_order": {"agree": 20, "disagree": 0, "too_close_to_tell": 1}, "mean_difference": 0.0671, "mean_absolute_difference_as_percent_of_the_mean_size": 0.5, "mean_absolute_difference_in_changes_between_members_as_percent_of_their_mean_size": 6.5}}}, {"quantity": "the threshold at 0 K of dissociative attachment, with the electron on what remains, in eV"}]}